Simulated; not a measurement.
{"fragment": "cyclo[BBB]", "formula": "B3", "face": "Ru(10-15)", "about": "Part of a survey of atoms and small clusters of C, B, Si and P, some with N or O, which a precursor or co-reactant might leave in the thermal atomic layer deposition of Ru on itself. The slab was cut from the crystal at rev-vdW-DF2's lattice (a = 2.711, c = 4.276 Å), and is 7.2 Å thick, with its lowest 50% of atoms held. It has narrow (0001) terraces, between steps of both close-packed sorts. In rev-vdW-DF2's tests of this slab with Cl, CO and an adatom, a finer k-mesh than the energies' moved an energy of adsorption by up to 0.01 eV (0.6%), a wider cell (where the site was the same) by 0.01 eV (0.6%), and more held layers by 0.13 eV (7.0%), where the percentages are of those energies' mean size.", "method": "Plane-wave PAW DFT. rev-vdW-DF2 made the structures and vibrations, from starts that learned potentials proposed, and r²SCAN+rVV10, optB88-vdW and RPBE are single points on those structures. optB88-vdW is close kin to rev-vdW-DF2, so their agreement shows little, and RPBE has no dispersion, so it binds large fragments too weakly. A star marks what is adsorbed. Each fragment is alone in its cell on a clean face, where a film that grows is crowded and rough. Energies are electronic, with no zero-point energy unless they say so. The slab is Ru80, with its lowest 40 atoms held, in a cell of 1.35 nm² by 22.5 Å, with a dipole correction. Its k-mesh is 2×2 shifted for structures and 3×3 for energies, which are extrapolated from a Gaussian smearing of 0.2 eV. Each energy had a search for lower electronic states. rev-vdW-DF2's also tested for a magnet, and the other methods have spin only where it found one. Free molecules and solids were relaxed in rev-vdW-DF2 too, in cells and meshes of their own, and each method has one cutoff for them and the slab. Atoms count as bonded within 1.22 times the sum of their covalent radii plus 0.1 Å, and hollows of different stacking aren't told apart. Wavenumbers are with the slab held still, so by the reduced mass the stretch of a bond to one of its atoms is too low, by up to about half where that atom is much the lighter.", "search": "The learned potential PET-MAD relaxed 112 starts, which were made by docking it at random sites. It then tried 64 changes to the lowest. Another learned potential relaxed 144 more starts. DFT relaxed 2 of the proposed structures.", "known_errors": ["Against 9 binding energies of H, O and small molecules on Ru, Rh and Ir, derived from measurements, the mean absolute error was 0.33 eV (29% of the mean size) in rev-vdW-DF2, 0.49 (43%) in r²SCAN+rVV10, 0.33 (29%) in optB88-vdW and 0.29 (25%) in RPBE. In rev-vdW-DF2, all of them were too strong. RPBE's error is mostly that of NH₃ and two alkanes, which it binds too weakly or not at all. In rev-vdW-DF2, 7 differences between them of over 0.2 eV (0.61 on average) were 25% off, and 100% had the right sign. So rev-vdW-DF2 missed our pass mark (0.2 eV and 25%, with differences under 50% off and 85% right in sign). Trends between faces are barely tested. No measured case had a halogen, a precursor or a large ligand, or was on Mo or a compound.", "No measured case had B, Si, P, a bare cluster or a C–C scission, and the error in an energy of formation grows with each atom.", "A random 75 early fragments were searched again, about three times as hard and from another seed. In rev-vdW-DF2 that found a state over 0.1 eV lower (3% of a mean formation energy) in 6 of them, by at most 0.8 eV. The larger ones among them had had about 50 to 65 starts on PET-MAD, where later ones have 112."], "first_starts_that_became_something_else_on_PET-MAD": {"BBB*": 55}, "formation_energy_eV": {"reaction": "3 BH3(g) → cyclo[BBB]* + 4.5 H2(g)", "rev-vdW-DF2": -4.38, "r²SCAN+rVV10": -4.64, "optB88-vdW": -3.82, "RPBE": -3.53, "range": "1.11 eV, 27% of their mean size (0.82 eV without RPBE)", "signs": "agree"}, "formation_energy_per_atom_eV": {"rev-vdW-DF2": -1.46, "r²SCAN+rVV10": -1.55, "optB88-vdW": -1.27, "RPBE": -1.18}, "in_rev-vdW-DF2": {"bonded": "B to 4 Ru; B to 3 Ru (×2)", "bonds_to_the_slab_Å": {"B1–Ru(s)": [2.11, 2.12, 2.23, 2.38], "B2–Ru(s)": [2.07, 2.1, 2.38], "B3–Ru(s)": [2.06, 2.1, 2.35]}, "own_bonds_Å": {"B1–B2": 1.74, "B1–B3": 1.72, "B2–B3": 1.68}, "bader_charge_e": -0.27, "bader_charges_e": {"B1": -0.04, "B2": -0.1, "B3": -0.13}, "work_function_eV": {"clean": 4.87, "with_it": 5.03}, "d_band_centre_of_the_bonded_atoms_when_clean_eV": -1.52, "largest_move_of_a_slab_atom_Å": 0.15, "wavenumbers_cm-1": "251 343 399 409 470 542 657 761 895", "poses_and_their_eV_above_it_on_the_structures_mesh": [["B to 4 Ru; B to 3 Ru (×2)", 0.0], ["B to 3 Ru (×2); B to 4 Ru", 0.32]], "structure_Å": "B1 0.00 0.00 0.22; B2 -0.74 -1.57 0.36; B3 0.88 -1.38 0.76; Ru(s) 0.32 1.30 -1.57; Ru(s) 0.64 -1.41 -1.58; Ru(s) -1.82 -0.22 -0.82; Ru(s) 2.10 0.19 0.09; Ru(s) -1.50 -3.08 -0.84; Ru(s) 2.33 -2.67 0.07"}, "run_times": ["a search for a fragment's poses with the learned potential PET-MAD (83 atoms): 636 s on 16 vCPUs (Intel Xeon).", "relaxations with a learned potential, and not DFT (83 atoms): 20 s on one shared H100.", "rev-vdW-DF2 relaxation of a slab, 3 runs (80 to 83 atoms): 45 to 121 s each on 16 vCPUs (AMD EPYC, Intel Xeon).", "rev-vdW-DF2 single point on a slab, with a search for lower electronic states, 3 runs (80 to 83 atoms): 29 to 843 s each on 16 vCPUs (AMD EPYC, Intel Xeon).", "r²SCAN+rVV10 single point on a slab, with a search for lower electronic states, 2 runs (80 to 83 atoms): 156 to 215 s each on 16 vCPUs (AMD EPYC).", "optB88-vdW single point on a slab, with a search for lower electronic states, 2 runs (80 to 83 atoms): 54 to 111 s each on 16 vCPUs (AMD EPYC, Intel Xeon).", "RPBE single point on a slab, with a search for lower electronic states, 2 runs (80 to 83 atoms): 37 to 89 s each on 16 vCPUs (AMD EPYC).", "rev-vdW-DF2 force constants of an adsorbate by finite differences in the DFT code (83 atoms): 507 s on 16 vCPUs (AMD EPYC)."]}